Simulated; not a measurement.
{"formula": "HfZrTiNi3PdAs4", "space_group": "Pm", "property": "orbital make-up of the electronic states", "method": {"name": "r²SCAN, with Löwdin's projections of the states", "program": "our DFT code", "known_error": "In our tests on 61 crystals, our DFT code and VASP agreed within 0.05 eV on a centre and 1 point on a share nine times in ten, but another choice of orbitals often changes a share by 10 to 60% of itself, and typically moves a centre by 0.1 eV, or by 0.3 for an early metal's d and 0.7 for a metal's p."}, "notes": ["Our DFT code projects the states on free atoms' orbitals, made orthogonal by Löwdin's method, and our own script averages over energy, so counts and shares are approximate.", "A shell's centre is the mean energy of the middle 80% of its filled states, over all its element's atoms, and its marks are the means around their 10% and 90% points. Its count includes its share of the bonds, so a formally empty shell has one too.", "Energies are from the Fermi level, and states are counted down to −12 eV, or −17 for Hf 5d, Zr 4d, Ti 3d, As 4s and As 4p. A shell may have gaps between its marks, so its centre is a mean and needn't be a level. Weight in a distant band can pull a mark far out, and the centre too.", "Densities of states are of both spins, and are converged to about 5%, except beside narrow peaks and in dips. Those at the Fermi level are averaged over about 0.1 eV, so beside a steep edge they take in its tail.", "The rest of the states lies in shells that aren't named, such as most elements' outer s, or in no orbital, as between the atoms. Most metals' empty p shells aren't projected on, so their neighbours' counts and shares take in part of that weight.", "These states are calculated without spin–orbit coupling, which would split Hf 5d."], "values": {"filled_shells": {"Hf 5d": {"electrons_per_atom": 3.1, "centre_eV": -3.23, "lower_mark_eV": null, "upper_mark_eV": -0.8}, "Zr 4d": {"electrons_per_atom": 3.2, "centre_eV": -3.07, "lower_mark_eV": -8.0, "upper_mark_eV": -0.7}, "Ti 3d": {"electrons_per_atom": 3.0, "centre_eV": -2.37, "lower_mark_eV": -6.4, "upper_mark_eV": -0.6}, "Ni 3d": {"electrons_per_atom": 8.9, "centre_eV": -2.22, "lower_mark_eV": -4.0, "upper_mark_eV": -1.0}, "Pd 4d": {"electrons_per_atom": 9.1, "centre_eV": -3.96, "lower_mark_eV": -5.7, "upper_mark_eV": -1.9}, "As 4s": {"electrons_per_atom": 1.6, "centre_eV": -12.23, "lower_mark_eV": -13.1, "upper_mark_eV": -8.2}, "As 4p": {"electrons_per_atom": 3.8, "centre_eV": -4.4, "lower_mark_eV": -6.5, "upper_mark_eV": -1.4}}, "states_at_the_fermi_level_per_eV_per_atom": 0.14, "mean_states_per_eV_per_atom_in_ranges_from_the_fermi_level": {"−1.5 to 0 eV": 0.65, "−0.3 to 0 eV": 0.15, "0 to 0.3 eV": 0.5, "0 to 1.5 eV": 0.58}, "shares_at_the_fermi_level_percent": {"Ni 3d": 30, "Ti 3d": 22, "As 4p": 16, "Zr 4d": 13, "Hf 5d": 12, "Pd 4d": 4, "As 4s": 1, "the rest": 4}, "states_at_the_fermi_level_per_eV_per_atom_of_its_element": {"Hf 5d": 0.18, "Zr 4d": 0.19, "Ti 3d": 0.34, "Ni 3d": 0.15, "Pd 4d": 0.062, "As 4s": 0.004, "As 4p": 0.06}}, "structure": {"cell": {"a": 6.336, "b": 3.768, "c": 7.364, "beta": 91.03}, "sites": [["Hf", "1a", 0, 0, 0], ["Zr", "1b", 0.0694, 0.5, 0.373], ["Ti", "1b", 0.5695, 0.5, 0.5004], ["Ni", "1a", 0.3957, 0, 0.2437], ["Ni", "1a", 0.8916, 0, 0.6276], ["Ni", "1b", 0.6864, 0.5, 0.1225], ["Pd", "1b", 0.1663, 0.5, 0.7515], ["As", "1a", 0.3051, 0, 0.5598], ["As", "1a", 0.7654, 0, 0.3136], ["As", "1b", 0.3127, 0.5, 0.0676], ["As", "1b", 0.7556, 0.5, 0.804]], "relaxed_in": "r²SCAN", "starting_structure": "a calculated one from the Open Quantum Materials Database"}, "ground_state": {"method": "r²SCAN", "program": "our DFT code", "energy_above_hull_meV_per_atom": 32, "magnetic_order": "none"}, "notes_on_the_results": {"notes": ["Part of Hf 5d lies far down, among the s bands, which pull its lower mark down to −8.4 eV, so that isn't given as a value.", "Within 1.5 eV of the Fermi level the density of states, per eV and atom and averaged over about 0.1 eV, is highest (0.98) at −0.70 eV. Within 1.5 eV of the Fermi level it is lowest (0.12) at −0.05 eV."]}, "run_times": {"this_property": ["Our DFT code, r²SCAN single point with density of states (11 atoms, 300 k-points, 1,683-point k-mesh for the density of states): 2.6 min on 16 vCPUs (Intel Xeon)."]}}